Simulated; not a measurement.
{"formula": "MgO", "crystal": "MgO", "space_group": "Fm-3m", "property": "how much a point defect lowers the lattice thermal conductivity", "of": {"defect": "Bi on Mg's site", "site": "4a (0, 0, 0)", "charge": 3, "unpaired_electrons": 0, "guest's_distance_from_that_site_in_r²SCAN_Å": 0.0, "masses_amu": {"Bi": 209.0, "Mg": 24.3}, "1e20_per_cm3_as_percent_of_the_atoms": 0.092}, "series": ["Defects on Mg's site in MgO, at a charge of +3, as scatterers of heat", "Bi on Mg's site in MgO, at each charge, as a scatterer of heat", "Bi on Mg's site in different crystals, at a charge of +3, as a scatterer of heat"], "method": {"programs": "VASP 6.6.1 for the forces, phono3py 4.13 for three-phonon scattering and the Boltzmann equation, FourPhonon 1.3 for four-phonon scattering, and our own scripts for the sum over the three lowest branches, isotope scattering (by Tamura's formula), relaxations, force constants and T-matrix", "steps": ["The defect's spin and starting structure were taken from a separate search of ours in VASP, among several structures. By that search's energies in r²SCAN, set against HSE06's band edges, this is its stable charge for Fermi levels from 0 to 1.31 eV above the valence-band top, in a gap of 6.54 eV.", "It was relaxed in r²SCAN in supercells of 64 and 216 sites, and from r²SCAN's structure in HSE06 and in PBEsol in 64, each at that method's own lattice constants, in a uniform background charge. Since one k-point can distort a defect in the small supercell, r²SCAN relaxed it there with 4 symmetric ones, and the force that one alone then leaves was taken out of the other two methods' relaxations. Its distances and stretching constants are given for the large supercell in r²SCAN, and for the small one in the other two.", "In each of those, force constants were calculated for the guest and its first neighbours, and for any far-moved or spin-bearing atoms and their neighbours, by moves of ±0.02 Å, with symmetry used for equivalent atoms. In r²SCAN's small supercell that was done for the nearest 19 atoms, out to about the second neighbours, and every method takes the outer ones' part from there. HSE06 and PBEsol take the change from the small supercell to the large one from r²SCAN. Further out, to about 8 Å, the change in the force constants comes from the defect's strain and the pure crystal's third-order constants.", "Each phonon's rate of scattering is the T-matrix's, which holds to all orders for one defect in an endless crystal (after Mingo and others, 2010). It's averaged over the defect's orientations, multiplied by the concentration, and added to the phonon's other rates. A rate that is given for a frequency is a weighted mean over the phonons within about 12% of it, each scaled to it as the fourth power (or within about 20% and as the square, for the pure crystal's). So near a sharp resonance it can be far from the rate at that very frequency. Mass and bonds interfere, so their separate parts don't add up to the whole. A resonance here is a frequency at which one scattering channel's phase shift rises through an odd multiple of π/2, where that channel scatters as strongly as it can. It may be sharp or very broad, and is counted only if the shift goes on by at least 0.1π before it falls back. The shifts are found with the crystal's spectrum smoothed over about 0.2% of its highest frequency, so a resonance that needs a sharper feature of that spectrum, such as a flat band's edge, isn't counted. In 200 tests on coarser grids of frequencies and wavevectors, 96% gave the same result within 3%. In the others the lowest resonance moved by up to 60%, or was found on only one grid.", "The pure crystal was relaxed in each method, at 0 K and with no thermal expansion. HSE06's was relaxed in r²SCAN with the hybrid's change in the forces and stress added, as found in a supercell of 64 atoms.", "Its harmonic force constants come from moving each atom by ±0.02 Å, in r²SCAN in a supercell of 216 atoms. HSE06's and PBEsol's are those, plus the method's own difference from r²SCAN in 64 atoms. Each supercell has one k-point, away from Γ, and a cutoff of 420 eV. The dipoles' long-range part has VASP's Born charges in PBEsol, and the electronic permittivity in r²SCAN from our DFT code. It's multiplied by 1.01 in HSE06 and 0.92 in PBEsol, as fitted to their distant force constants.", "Its third- and fourth-order constants were fitted to the forces in small, randomly shaken supercells, in r²SCAN and in PBEsol. HSE06 has no fit of its own. It takes r²SCAN's, with the third order multiplied by 0.98, the ratio of the two methods' cubic forces in one shaken supercell.", "The conductivity is the lattice's alone, with three-phonon, four-phonon and natural isotope scattering, and is a mean over directions unless one is named. Relaxation times were summed over a mesh of 29,791 wavevectors, except in the three lowest branches, which our own script summed over 6,000 distinct ones that crowd towards Γ. There the three- and four-phonon rates are interpolated, with the three-phonon ones near Γ calculated on meshes two and four times as fine. For longer waves than were calculated, both are taken to fall as the square of the frequency. What the full solution of the Boltzmann equation adds to the relaxation times' result was taken from a mesh of 9,261 wavevectors, and the tunnelling between branches was added."], "known_error": "This method missed our pass mark against measurements at 300 K. For 11 impurities that give few free carriers, r²SCAN's added thermal resistivity is typically off by a factor of 1.6, either way, where the mark was 1.5. The worst three are off by 2.5 to 3, and the conductivity itself typically by 22%. Of 21 pairs of their samples that differ clearly, 15 are in the right order. A twelfth impurity gave no result. No oxide is in that check. It's much worse for dopants that give free carriers. For five in Si, 3C-SiC and GaN, the measured added resistivity is typically four times r²SCAN's, and can be far more, probably because the carriers' own scattering is left out. So these values aren't those of a crystal with that many free carriers. The change in the force constants is cut off beyond the nearest atoms, in every method alike. Against r²SCAN's own forces for a frozen sound wave, on ten dopants, that put the bonds' part of the scattering off by about 10% in the middle of the acoustic band, and by a typical factor of 1.5 (2.7 at worst) at the lowest frequencies tested, either way. Against published calculations of 12 defects, r²SCAN's added resistivity is within 40% for nine. For three shallow dopants it's about two to four times smaller than theirs, which we haven't explained."}, "results": {"r²SCAN": {"mean_conductivity_at_300_K_without_free_carriers_W_per_m_K": {"pure": 50.4, "1e17 per cm³": 50.3, "1e18 per cm³": 49.8, "1e19 per cm³": 46.0, "1e20 per cm³": 29.8, "1e21 per cm³": 9.94}, "defects_per_cm3_that_lower_it_by": {"a tenth": 1.2e+19, "half": 1.6e+20}, "with_1e20_defects_per_cm3": {"fall_at_300_K_percent": 41, "added_thermal_resistivity_at_300_K_m_K_per_kW": 14, "conductivity_at_300_K_with_part_of_the_scattering_W_per_m_K": {"the change of mass alone": 38.9, "the change of the bonds alone": 40.2}, "other_conductivities_W_per_m_K": {"at 200 K": {"pure": 81.8, "with_defects": 38.1}, "at 400 K": {"pure": 36.0, "with_defects": 24.2}, "at 600 K": {"pure": 22.3, "with_defects": 17.1}, "with boundaries that limit free paths to 20 nm, at 300 K": {"pure": 19.7, "with_defects": 14.7}, "with boundaries that limit free paths to 100 nm, at 300 K": {"pure": 32.9, "with_defects": 21.1}, "with boundaries that limit free paths to 1000 nm, at 300 K": {"pure": 44.2, "with_defects": 25.9}}, "below_which_half_of_the_heat_is_carried_by_relaxation_times_at_300_K": {"frequency_THz": {"pure": 6.9}, "free_path_nm": {"pure": 33}}, "mean_scattering_rates_of_phonons_at_300_K_per_ns": {"2 THz": {"by_the_defects": 8.2, "by_their_mass_alone": 15, "by_their_bonds_alone": 0.29, "in_the_pure_crystal": 55}, "3 THz": {"by_the_defects": 120, "by_their_mass_alone": 700, "by_their_bonds_alone": 1.5, "in_the_pure_crystal": 140}, "4 THz": {"by_the_defects": 490, "by_their_mass_alone": 150, "by_their_bonds_alone": 3.9, "in_the_pure_crystal": 300}, "6 THz": {"by_the_defects": 120, "by_their_mass_alone": 44, "by_their_bonds_alone": 21, "in_the_pure_crystal": 330}, "8 THz": {"by_the_defects": 150, "by_their_mass_alone": 27, "by_their_bonds_alone": 140, "in_the_pure_crystal": 370}, "12 THz": {"by_the_defects": 240, "by_their_mass_alone": 22, "by_their_bonds_alone": 240, "in_the_pure_crystal": 540}}}, "lowest_resonance": {"frequency_THz": 3.9}, "the_guest's_neighbours": [{"to": "6 O", "distance_Å": 2.09, "stretching_constant_eV_per_Å2": 12.0}], "Mg's_neighbours_in_the_pure_crystal": [{"to": "6 O", "distance_Å": 2.1, "stretching_constant_eV_per_Å2": 1.4}], "principal_stiffnesses_against_moving_that_atom_alone_eV_per_Å2": {"Bi": [39.0, 39.0, 39.0], "Mg in the pure crystal": [12.3, 12.3, 12.3]}}, "HSE06": {"mean_conductivity_at_300_K_without_free_carriers_W_per_m_K": {"pure": 51.2, "1e17 per cm³": 51.2, "1e18 per cm³": 50.7, "1e19 per cm³": 46.7, "1e20 per cm³": 30.1, "1e21 per cm³": 9.98}, "defects_per_cm3_that_lower_it_by": {"a tenth": 1.2e+19, "half": 1.5e+20}, "with_1e20_defects_per_cm3": {"fall_at_300_K_percent": 41, "added_thermal_resistivity_at_300_K_m_K_per_kW": 14, "conductivity_at_300_K_with_part_of_the_scattering_W_per_m_K": {"the change of mass alone": 39.2, "the change of the bonds alone": 41.0}, "other_conductivities_W_per_m_K": {"at 200 K": {"pure": 83.3, "with_defects": 38.3}, "at 400 K": {"pure": 36.7, "with_defects": 24.5}, "at 600 K": {"pure": 22.6, "with_defects": 17.3}, "with boundaries that limit free paths to 20 nm, at 300 K": {"pure": 19.8, "with_defects": 14.8}, "with boundaries that limit free paths to 100 nm, at 300 K": {"pure": 33.2, "with_defects": 21.2}, "with boundaries that limit free paths to 1000 nm, at 300 K": {"pure": 44.8, "with_defects": 26.1}}, "below_which_half_of_the_heat_is_carried_by_relaxation_times_at_300_K": {"frequency_THz": {"pure": 6.8}, "free_path_nm": {"pure": 34}}, "mean_scattering_rates_of_phonons_at_300_K_per_ns": {"2 THz": {"by_the_defects": 8.7, "by_their_mass_alone": 16, "by_their_bonds_alone": 0.39, "in_the_pure_crystal": 53}, "3 THz": {"by_the_defects": 130, "by_their_mass_alone": 700, "by_their_bonds_alone": 1.9, "in_the_pure_crystal": 130}, "4 THz": {"by_the_defects": 490, "by_their_mass_alone": 140, "by_their_bonds_alone": 4.5, "in_the_pure_crystal": 290}, "6 THz": {"by_the_defects": 120, "by_their_mass_alone": 44, "by_their_bonds_alone": 25, "in_the_pure_crystal": 330}, "8 THz": {"by_the_defects": 150, "by_their_mass_alone": 26, "by_their_bonds_alone": 140, "in_the_pure_crystal": 370}, "12 THz": {"by_the_defects": 240, "by_their_mass_alone": 22, "by_their_bonds_alone": 240, "in_the_pure_crystal": 540}}}, "lowest_resonance": {"frequency_THz": 3.8}, "the_guest's_neighbours": [{"to": "6 O", "distance_Å": 2.07, "stretching_constant_eV_per_Å2": 12.2}], "Mg's_neighbours_in_the_pure_crystal": [{"to": "6 O", "distance_Å": 2.1, "stretching_constant_eV_per_Å2": 1.3}], "principal_stiffnesses_against_moving_that_atom_alone_eV_per_Å2": {"Bi": [40.0, 40.0, 40.0], "Mg in the pure crystal": [12.3, 12.3, 12.3]}}, "PBEsol": {"mean_conductivity_at_300_K_without_free_carriers_W_per_m_K": {"pure": 50.5, "1e17 per cm³": 50.5, "1e18 per cm³": 50.0, "1e19 per cm³": 46.1, "1e20 per cm³": 29.6, "1e21 per cm³": 9.61}, "defects_per_cm3_that_lower_it_by": {"a tenth": 1.2e+19, "half": 1.5e+20}, "with_1e20_defects_per_cm3": {"fall_at_300_K_percent": 41, "added_thermal_resistivity_at_300_K_m_K_per_kW": 14, "conductivity_at_300_K_with_part_of_the_scattering_W_per_m_K": {"the change of mass alone": 39.0, "the change of the bonds alone": 39.7}, "other_conductivities_W_per_m_K": {"at 200 K": {"pure": 81.1, "with_defects": 37.3}, "at 400 K": {"pure": 36.2, "with_defects": 24.1}, "at 600 K": {"pure": 22.3, "with_defects": 17.0}, "with boundaries that limit free paths to 20 nm, at 300 K": {"pure": 20.0, "with_defects": 14.8}, "with boundaries that limit free paths to 100 nm, at 300 K": {"pure": 33.5, "with_defects": 21.2}, "with boundaries that limit free paths to 1000 nm, at 300 K": {"pure": 44.8, "with_defects": 26.0}}, "below_which_half_of_the_heat_is_carried_by_relaxation_times_at_300_K": {"frequency_THz": {"pure": 6.9}, "free_path_nm": {"pure": 30}}, "mean_scattering_rates_of_phonons_at_300_K_per_ns": {"2 THz": {"by_the_defects": 9.7, "by_their_mass_alone": 18, "by_their_bonds_alone": 0.31, "in_the_pure_crystal": 55}, "3 THz": {"by_the_defects": 160, "by_their_mass_alone": 720, "by_their_bonds_alone": 1.5, "in_the_pure_crystal": 150}, "4 THz": {"by_the_defects": 430, "by_their_mass_alone": 130, "by_their_bonds_alone": 3.9, "in_the_pure_crystal": 290}, "6 THz": {"by_the_defects": 110, "by_their_mass_alone": 42, "by_their_bonds_alone": 24, "in_the_pure_crystal": 310}, "8 THz": {"by_the_defects": 150, "by_their_mass_alone": 25, "by_their_bonds_alone": 150, "in_the_pure_crystal": 350}, "12 THz": {"by_the_defects": 260, "by_their_mass_alone": 20, "by_their_bonds_alone": 250, "in_the_pure_crystal": 550}}}, "lowest_resonance": {"frequency_THz": 3.7}, "the_guest's_neighbours": [{"to": "6 O", "distance_Å": 2.1, "stretching_constant_eV_per_Å2": 11.3}], "Mg's_neighbours_in_the_pure_crystal": [{"to": "6 O", "distance_Å": 2.1, "stretching_constant_eV_per_Å2": 1.3}], "principal_stiffnesses_against_moving_that_atom_alone_eV_per_Å2": {"Bi": [36.6, 36.6, 36.6], "Mg in the pure crystal": [11.8, 11.8, 11.8]}}}, "agreement": "At 300 K, 1e20 of these defects per cm³ lower the mean conductivity by 41% in r²SCAN, 41% in HSE06 and 41% in PBEsol. So the methods agree closely on the added resistivity, whose largest value is 1.03 times the smallest. Beside that of the Mg that it replaces, the guest's mean stiffness is 217% higher in r²SCAN, 227% higher in HSE06 and 211% higher in PBEsol. In every method the changes of mass and of the bonds scatter about equally. The lowest resonance is at 3.9 THz in r²SCAN, 3.8 THz in HSE06 and 3.7 THz in PBEsol.", "structure": {"host": {"cell_in_Å": {"r²SCAN": {"a": 4.193}, "HSE06": {"a": 4.197}, "PBEsol": {"a": 4.208}}, "sites_in_r²SCAN": [["Mg", "4a", 0.0, 0.0, 0.0], ["O", "4b", 0.5, 0.5, 0.5]], "starting_structure": "a measured one from the Crystallography Open Database"}, "the_guest's_place_in_r²SCAN_as_fractions_of_the_cell": [0.0, 0.0, 0.0], "nearby_atoms_in_r²SCAN_in_Å_from_the_guest_with_x_along_a_and_y_in_the_plane_of_a_and_b": [["Bi", 0.0, 0.0, 0.0], ["O", 0.0, 0.0, 2.09], ["O", 0.0, 2.09, 0.0], ["O", -2.09, 0.0, 0.0], ["O", 2.09, 0.0, 0.0], ["O", 0.0, -2.09, 0.0], ["O", 0.0, 0.0, -2.09], ["Mg", 2.19, 2.19, 0.0], ["Mg", -2.19, -2.19, 0.0], ["Mg", -2.19, 0.0, -2.19], ["Mg", 0.0, 2.19, -2.19], ["Mg", 2.19, 0.0, 2.19], ["Mg", 0.0, -2.19, 2.19], ["Mg", 2.19, -2.19, 0.0], ["Mg", 0.0, -2.19, -2.19], ["Mg", 2.19, 0.0, -2.19], ["Mg", -2.19, 2.19, 0.0], ["Mg", -2.19, 0.0, 2.19], ["Mg", 0.0, 2.19, 2.19]]}, "notes": {"on all the methods": ["These values are for this defect alone, spread at random, with no clusters or precipitates. The higher concentrations may be far more than the crystal can dissolve.", "A charged defect comes with free carriers or with other defects that balance its charge, and their own scattering is left out, as is any heat that carriers conduct. For a shallow dopant, the free carriers can scatter more than the dopant does.", "The charge's pull on the ions is included only within the supercell. In 16 tests in r²SCAN, carrying it on to 11 Å by Coulomb's law typically raised the added resistivity by about 10% (from −4 to +21%), so it's probably a little low here, unless other charges screen that pull. The rates at the lowest frequencies typically rose by half, and at most nearly threefold, while some others fell. In 56 more tests it moved the lowest resonance by over 10% in about a tenth, and at most by a factor of two.", "Spin–orbit coupling is left out.", "In r²SCAN, the added resistivity at 1e20 per cm³ changes by 0.77% without the finest mesh of wavevectors, by relaxation times, and by 1% if the second neighbours' own force constants come from the strain alone.", "The pure crystal's own force constants and scattering rates were calculated once beforehand, in 138 core-hours, which the runs below leave out.", "VASP prints its BRMIX warning once in a charged cell's first, rough run, since that starts from neutral atoms' density. That one is harmless."]}, "run_times": ["r²SCAN relaxation in VASP, 2 runs (64 to 216 atoms): 231 to 1,028 s each on 32 vCPUs (AMD EPYC).", "r²SCAN relaxation in VASP (64 atoms): 50 s on 16 vCPUs (AMD EPYC).", "r²SCAN force constants in VASP (64 atoms): 673 s on 16 vCPUs (AMD EPYC).", "the change in the force constants, and the supercell's stability, 4 runs: 2 s each on 4 vCPUs (AMD EPYC, Intel Xeon).", "r²SCAN force constants in VASP (216 atoms): 1,911 s on 32 vCPUs (AMD EPYC).", "the T-matrix, and the Boltzmann equation in phono3py, 3 runs: 386 to 465 s each on 16 vCPUs (AMD EPYC, Intel Xeon).", "the scattering's phase shifts, for any resonances, 3 runs: 67 to 76 s each on 16 vCPUs (AMD EPYC).", "HSE06 relaxation in VASP (64 atoms): 193 s on 16 vCPUs (Intel Xeon).", "HSE06 force constants in VASP (64 atoms): 680 s on 16 vCPUs (Intel Xeon).", "PBEsol relaxation in VASP (64 atoms): 46 s on 16 vCPUs (Intel Xeon).", "PBEsol force constants in VASP (64 atoms): 190 s on 16 vCPUs (AMD EPYC)."]}